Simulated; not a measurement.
{"formula": "Bi13O20", "space_group": "I23", "property": "electronic permittivity and Born charges", "method": {"name": "HSE06 perturbation theory, with the ions held, on the structure from r²SCAN, in its magnetic order", "program": "dft", "known_error": "In our tests of HSE06 on 15 magnetic insulators, beside four in which it gave no value or didn't finish, the electronic permittivity was typically 6% from the measured one, and no crystal's mean error was much over 10%, except in two compounds of Eu, whose values were 20 and 51% too high."}, "notes": ["The indices and the reflectance, at normal incidence, hold well below the gap and above the vibrations, and the polarisability is by Clausius and Mossotti's relation.", "Tensors have x along a and y in the plane of a and b, and a Born tensor is that of the atom at its site's listed position, with a row for each direction of the field. An element's sites are numbered in the structure's order.", "The structure's stability wasn't tested in HSE06.", "The values leave out spin–orbit coupling.", "The remaining notes are on the crystal's structure and ground state.", "r²SCAN can choose the wrong magnetic order, or give one to a crystal that really has none."], "caution": "Some of these results are doubtful; see the notes after them.", "structure": {"cell": {"a": 10.322}, "sites": [["Bi", "2a", 0, 0, 0], ["Bi", "24f", 0.016, 0.1772, 0.6789], ["O", "8c", 0.1187, 0.1187, 0.1187], ["O", "8c", 0.3133, 0.3133, 0.3133], ["O", "24f", 0.0091, 0.3665, 0.2584]], "relaxed_in": "r²SCAN", "starting_structure": "a calculated one from the Materials Project"}, "values": {"electronic_permittivity": 5.64, "refractive_index": 2.38, "principal_refractive_indices": [2.375, 2.375, 2.375], "birefringence": 0.0, "reflectance_below_the_gap": 0.166, "electronic_polarisability_Å3_per_formula_unit": 79.7, "electronic_permittivity_tensor": [[5.64, 0, 0], [0, 5.64, 0], [0, 0, 5.64]], "born_charges_e": [{"site": "Bi1", "mean": 3.45}, {"site": "Bi2", "mean": 4.35, "tensor": [[4.27, -0.16, 0.07], [0.13, 3.45, -0.46], [-0.21, -0.78, 5.34]]}, {"site": "O1", "mean": -2.67, "tensor": [[-2.67, -0.09, 0.11], [0.11, -2.67, -0.09], [-0.09, 0.11, -2.67]]}, {"site": "O2", "mean": -2.89, "tensor": [[-2.89, 0.61, 0.85], [0.85, -2.89, 0.61], [0.61, 0.85, -2.89]]}, {"site": "O3", "mean": -2.79, "tensor": [[-3.11, -0.91, -0.19], [-0.33, -3.74, -0.17], [-0.12, -0.21, -1.51]]}]}, "ground_state": {"method": "r²SCAN", "program": "dft", "energy_above_hull_meV_per_atom": 24, "magnetic_order": "ferromagnetic", "kind_of_order_is_decided_in_this_method": false}, "notes_on_the_results": {"notes": ["Where the gap without exact exchange is narrow or closed, as it is here, HSE06's electronic permittivity can be far off. In our test on PbS, as HSE06 relaxed it, it was 24% too low.", "The remaining notes are on the crystal's structure and ground state.", "The magnetic order is undecided, since the lowest states are too close to rank with confidence.", "The gap depends on the order: in r²SCAN and on the same k-points, another state, with opposed spins and no net moment, has a gap that is 0.06 eV wider.", "Where a spin is spread over several atoms, as here, the gap in r²SCAN was typically about half of HSE06's in our tests."]}, "run_times": {"this_property": ["HSE06 single point (33 atoms, 3×3×3 k-mesh, spin-polarised): 1.7 min on 16 vCPUs (AMD EPYC).", "HSE06 DFPT permittivity and Born charges with their ground state (33 atoms, 3×3×3 k-mesh, further k-points of its own for the field's response, spin-polarised): 15 min on 32 vCPUs (AMD EPYC).", "Together these used 8.3 vCPU-hours."]}}